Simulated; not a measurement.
{"formula": "Ba3Sc2Cr2As2O5", "space_group": "I4/mmm", "property": "orbital make-up of the electronic states", "method": {"name": "r²SCAN, with Löwdin's projections of the states", "program": "our DFT code", "known_error": "In our tests on 61 crystals, our DFT code and VASP agreed within 0.05 eV on a centre and 1 point on a share nine times in ten, but another choice of orbitals often changes a share by 10 to 60% of itself, and typically moves a centre by 0.1 eV, or by 0.3 for an early metal's d and 0.7 for a metal's p."}, "notes": ["Our DFT code projects the states on free atoms' orbitals, made orthogonal by Löwdin's method, and our own script averages over energy, so counts and shares are approximate.", "A shell's centre is the mean energy of the middle 80% of its filled states, over all its element's atoms, and its marks are the means around their 10% and 90% points. Its count includes its share of the bonds, so a formally empty shell has one too.", "What a shell has below the lowest energy that is counted, as in the 2s bands of N, O and F, is left out, so its count can be short.", "Energies are from the Fermi level, and states are counted down to −12 eV, or −17 for Ba 5p and As 4s. A shell may have gaps between its marks, so its centre is a mean and needn't be a level. Weight in a distant band can pull a mark far out, and the centre too.", "Densities of states are of both spins, and are converged to about 5%, except beside narrow peaks and in dips. Those at the Fermi level are averaged over about 0.1 eV, so beside a steep edge they take in its tail.", "The rest of the states lies in shells that aren't named, such as most elements' outer s, or in no orbital, as between the atoms. Most metals' empty p shells aren't projected on, so their neighbours' counts and shares take in part of that weight.", "The empty d shell of Ba is projected on for the shares, and not for the counts.", "The d shells of Ba and Sc are wide enough to take in part of the neighbours' states, so their weight in the filled states and at the Fermi level can be too high.", "These states are calculated without spin–orbit coupling, which would split Ba 5p.", "The remaining notes are on the crystal's structure and ground state.", "Without a U, r²SCAN can turn an insulating oxide or halide with moments into a metal.", "r²SCAN can give a metal moments that are too large, or that the real one lacks, and can choose the wrong order."], "structure": {"cell": {"a": 4.157, "c": 29.083}, "sites": [["Ba", "2a", 0, 0, 0], ["Ba", "4e", 0, 0, 0.1365], ["Sc", "4e", 0, 0, 0.4319], ["Cr", "4d", 0, 0.5, 0.25], ["As", "4e", 0, 0, 0.3014], ["O", "2b", 0, 0, 0.5], ["O", "8g", 0, 0.5, 0.0777]], "relaxed_in": "r²SCAN", "starting_structure": "a calculated one from the Open Quantum Materials Database"}, "values": {"filled_shells": {"Ba 5p": {"electrons_per_atom": 5.9, "centre_eV": -12.75, "lower_mark_eV": -13.2, "upper_mark_eV": -11.5}, "Sc 3d": {"electrons_per_atom": 1.3, "centre_eV": -4.06, "lower_mark_eV": -4.7, "upper_mark_eV": -3.0}, "Cr 3d": {"electrons_per_atom": 4.9, "centre_eV": -1.76, "lower_mark_eV": -3.5, "upper_mark_eV": -0.4}, "As 4s": {"electrons_per_atom": 1.7, "centre_eV": -10.63, "lower_mark_eV": -11.7, "upper_mark_eV": -8.1}, "As 4p": {"electrons_per_atom": 4.2, "centre_eV": -2.64, "lower_mark_eV": -4.1, "upper_mark_eV": -0.7}, "O 2p": {"electrons_per_atom": 5.1, "centre_eV": -3.57, "lower_mark_eV": -4.7, "upper_mark_eV": -2.4}}, "states_at_the_fermi_level_per_eV_per_atom": 0.32, "mean_states_per_eV_per_atom_in_ranges_from_the_fermi_level": {"−1.5 to 0 eV": 0.35, "−0.3 to 0 eV": 0.31, "0 to 0.3 eV": 0.25, "0 to 1.5 eV": 0.096}, "shares_at_the_fermi_level_percent": {"Cr 3d": 54, "As 4p": 29, "Ba 5d": 7, "O 2p": 2, "As 4s": 1, "Sc 3d": 1, "the rest": 5}, "states_at_the_fermi_level_per_eV_per_atom_of_its_element": {"Ba 5d": 0.11, "Sc 3d": 0.02, "Cr 3d": 1.23, "As 4s": 0.024, "As 4p": 0.65, "O 2p": 0.018}}, "ground_state": {"method": "r²SCAN", "program": "our DFT code", "energy_above_hull_meV_per_atom": 0, "magnetic_order": "antiferromagnetic"}, "notes_on_the_results": {"notes": ["Within 1.5 eV of the Fermi level the density of states, per eV and atom and averaged over about 0.1 eV, is highest (0.58) at −1.25 eV. It stays above half of that from −1.58 to −1.07 eV. Unaveraged, it is under 0.002, as in a gap or a very light band, from about +0.98 to +1.63 eV."]}, "run_times": {"this_property": ["Our DFT code, r²SCAN single point with density of states, 2 runs (14 atoms, 9×9×9 k-mesh, 16×16×16 k-mesh for the density of states, spin-polarised): 2.9 to 3.8 min each on 16 vCPUs (AMD EPYC).", "Of these, the runs added for the analysis of the shells used 60 vCPU-minutes.", "Of these, the runs added for the analysis of the Fermi level used 47 vCPU-minutes."]}}